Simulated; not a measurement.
{"formula": "Nb4Te17I4", "space_group": "C2/c", "property": "orbital make-up of the electronic states", "method": {"name": "r²SCAN+rVV10, with Löwdin's projections of the states", "program": "our DFT code", "known_error": "In our tests on 61 crystals, our DFT code and VASP agreed within 0.05 eV on a centre and 1 point on a share nine times in ten, but another choice of orbitals often changes a share by 10 to 60% of itself, and typically moves a centre by 0.1 eV, or by 0.3 for an early metal's d and 0.7 for a metal's p."}, "notes": ["Our DFT code projects the states on free atoms' orbitals, made orthogonal by Löwdin's method, and our own script averages over energy, so counts and shares are approximate.", "A shell's centre is the mean energy of the middle 80% of its filled states, over all its element's atoms, and its marks are the means around their 10% and 90% points. Its count includes its share of the bonds, so a formally empty shell has one too.", "Energies are from the valence-band top, and states are counted down to −17 eV. A shell may have gaps between its marks, so its centre is a mean and needn't be a level. Weight in a distant band can pull a mark far out, and the centre too.", "The shares of the highest filled and the lowest empty state are means over any states that are degenerate with them. Those within 0.3 eV can differ, since a flatter band nearby can outweigh that state.", "The rest of the states lies in shells that aren't named, such as most elements' outer s, or in no orbital, as between the atoms. Most metals' empty p shells aren't projected on, so their neighbours' counts and shares take in part of that weight.", "These states are calculated without spin–orbit coupling, which would split I 5p and Te 5p.", "The remaining notes are on the crystal's structure and ground state.", "Without spin–orbit coupling, a narrow gap in r²SCAN+rVV10 of a compound of Sb, Te, Hg or Tl can be too wide as well as too narrow."], "values": {"filled_shells": {"Nb 4d": {"electrons_per_atom": 4.4, "centre_eV": null, "lower_mark_eV": null, "upper_mark_eV": -0.3}, "Te 5s": {"electrons_per_atom": 1.9, "centre_eV": -10.86, "lower_mark_eV": -12.8, "upper_mark_eV": -6.5}, "Te 5p": {"electrons_per_atom": 4.0, "centre_eV": -2.62, "lower_mark_eV": -5.3, "upper_mark_eV": -0.6}, "I 5p": {"electrons_per_atom": 5.4, "centre_eV": -1.63, "lower_mark_eV": -3.8, "upper_mark_eV": -0.5}}, "shares_within_0.3_eV_of_the_valence_band_top_percent": {"Te 5p": 51, "Nb 4d": 27, "I 5p": 18, "Te 5s": 1, "the rest": 2}, "shares_within_0.3_eV_of_the_conduction_band_bottom_percent": {"Te 5p": 59, "Nb 4d": 31, "I 5p": 5, "Te 5s": 1, "the rest": 4}, "shares_of_the_highest_filled_state_percent": {"Te 5p": 45, "Nb 4d": 39, "I 5p": 13, "Te 5s": 1, "the rest": 2}, "shares_of_the_lowest_empty_state_percent": {"Te 5p": 54, "Nb 4d": 33, "I 5p": 6, "Te 5s": 2, "the rest": 4}}, "structure": {"cell": {"a": 16.178, "b": 8.265, "c": 26.645, "beta": 103.89}, "sites": [["Nb", "8f", 0.0776, 0.196, 0.3286], ["Nb", "8f", 0.1907, 0.2141, 0.4429], ["Te", "4e", 0, 0.9447, 0.25], ["Te", "8f", 0.0274, 0.3871, 0.4005], ["Te", "8f", 0.0574, 0.0256, 0.9075], ["Te", "8f", 0.0799, 0.4531, 0.8212], ["Te", "8f", 0.0992, 0.2034, 0.2239], ["Te", "8f", 0.128, 0.3039, 0.5306], ["Te", "8f", 0.1992, 0.0433, 0.8676], ["Te", "8f", 0.2241, 0.4747, 0.9885], ["Te", "8f", 0.2297, 0.3721, 0.3533], ["I", "8f", 0.1103, 0.1483, 0.0553], ["I", "8f", 0.1508, 0.4387, 0.7051]], "relaxed_in": "r²SCAN+rVV10", "starting_structure": "a calculated one from the Materials Project"}, "ground_state": {"method": "r²SCAN+rVV10", "program": "our DFT code", "energy_above_hull_meV_per_atom": 4, "magnetic_order": "none"}, "notes_on_the_results": {"notes": ["Part of Nb 4d lies far down, among the s bands, which pull its lower mark down to −7.1 eV, and can pull its centre too, which comes out at −2.08 eV, so neither is given as a value."]}, "run_times": {"this_property": ["Our DFT code, r²SCAN+rVV10 single point with density of states (50 atoms, 4×4×4 k-mesh, 8×8×8 k-mesh for the density of states): 44 min on 16 vCPUs (Intel Xeon)."]}}